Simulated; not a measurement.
{"formula": "RhAuBi6", "space_group": "C2/m", "property": "plasma frequency and Fermi velocity", "method": {"name": "r²SCAN+rVV10", "program": "The DFT code and BoltzTraP2 26.3.1", "known_error": "In our tests on 28 metals, its plasma frequencies missed the measured ones by 13% in the median and were mostly too high, most of all in the magnets Fe and FeSn, at 1.7 and 2.6 times the measured."}, "notes": ["BoltzTraP2 interpolated the bands from 2295 irreducible k-points. The sums over the Fermi surface are at 300 K, without spin–orbit coupling. The plasma frequency is Drude's, unscreened. All electrons are taken to have one mean free path λ, which isn't calculated. Correlations that make electrons heavier are left out."], "structure": {"cell": {"a": 13.9, "b": 9.834, "c": 9.889, "beta": 134.51}, "sites": [["Rh", "4e", 0.25, 0.25, 0], ["Au", "4f", 0.25, 0.25, 0.5], ["Bi", "4i", 0.1455, 0, 0.3007], ["Bi", "4i", 0.1742, 0, 0.0172], ["Bi", "8j", 0.0077, 0.3432, 0.8487], ["Bi", "8j", 0.156, 0.1598, 0.6654]], "relaxed_in": "r²SCAN+rVV10", "starting_structure": "a calculated one from the Alexandria database"}, "values": {"plasma_frequency_eV": 3.15, "rms_fermi_velocity_1e5_m_per_s": 4.62, "resistivity_times_mean_free_path_1e-16_ohm_m2": 25.5, "lowest_plasma_frequency_eV": 3.06, "highest_plasma_frequency_eV": 3.3, "resistivity_times_mean_free_path_along_best_axis_1e-16_ohm_m2": 23.1, "resistivity_times_mean_free_path_along_worst_axis_1e-16_ohm_m2": 28.1}, "ground_state": {"method": "r²SCAN+rVV10", "program": "dft", "energy_above_hull_meV_per_atom": 52, "magnetic_order": "none"}, "notes_on_the_results": {"notes": ["The plasma frequency is 3.30 eV at 12° from the normal to the ab plane, 3.08 along b and 3.06 at 12° from a, with a root mean square of 3.15. On their own k-mesh, these sums have 0.54 states per eV and atom at the Fermi level.", "The resistivity times λ is 23.1 × 10⁻¹⁶ Ω m² normal to the ab plane, 25.9 along b and 28.1 along a, with a harmonic mean of 25.5."]}, "run_times": {"this_property": ["r²SCAN+rVV10 single point with band energies, 11 runs (16 atoms, 105 k-points): from 36 s (bands at 55 k-points) to 3.5 min (bands at 765 k-points) on 16 vCPUs (Intel Xeon), summing to 23 min.", "BoltzTraP2, band interpolation and Boltzmann transport, 5 runs (16 atoms): from 3 s (6 bands, 55 irreducible k-points) to 33 s (7 bands, 2,295 irreducible k-points) on 4 vCPUs (Intel Xeon), summing to 50 s.", "Together these used 6.2 vCPU-hours."]}}